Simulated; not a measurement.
{"formula": "Ni2FeGeO6", "space_group": "P1", "property": "Bader charges", "method": {"name": "r²SCAN+U (U = 2.4 eV on Ni and 2.5 eV on Fe), with Bader's analysis of the density", "program": "our DFT code", "known_error": "In our tests on over 100 crystals, our DFT code's and VASP's mean charges of an element differed by 0.01 e in the median, and by about 0.3 e at most, in perchlorates, where our DFT code's match a calculation with all the electrons."}, "notes": ["Sites are numbered by element in the order of the structure's list, and are given only where an element's atoms differ by 0.05 e or more.", "A Bader charge is not an oxidation state: in a salt it's usually smaller, and in an alloy it also counts how the atoms share the space.", "Our own script averages the atoms' charges, and gives any maximum of the density on a bond between two like atoms of a non-metal or metalloid to those atoms.", "The remaining notes are on the crystal's structure and ground state.", "In our tests on oxides, the gap in r²SCAN with a U missed measured ones by 0.5 eV on average, and was about as often too wide as too narrow.", "r²SCAN+U can choose the wrong magnetic order, or give one to a crystal that really has none."], "values": {"mean_charges_e": {"Ni": 1.4, "Fe": 1.94, "Ge": 2.52, "O": -1.21}, "charges_of_unlike_sites_e": {"Ni1": 1.45, "Ni2": 1.35, "O1": -1.19, "O2": -1.19, "O3": -1.26, "O4": -1.24, "O5": -1.19, "O6": -1.19}, "mean_basin_volumes_Å3": {"Ni": 8.1, "Fe": 7.7, "Ge": 6.2, "O": 11.0}}, "structure": {"cell": {"a": 4.903, "b": 4.94, "c": 5.297, "alpha": 62.76, "beta": 89.77, "gamma": 61.31}, "sites": [["Ni", "1a", 0, 0, 0], ["Ni", "1a", 0.4908, 0.0209, 0.4693], ["Fe", "1a", 0.2074, 0.5914, 0.6063], ["Ge", "1a", 0.6923, 0.6103, 0.0765], ["O", "1a", 0.0664, 0.1421, 0.2629], ["O", "1a", 0.2937, 0.1032, 0.7978], ["O", "1a", 0.4214, 0.5109, 0.2845], ["O", "1a", 0.5954, 0.512, 0.7916], ["O", "1a", 0.798, 0.797, 0.2692], ["O", "1a", 0.9008, 0.8094, 0.7978]], "relaxed_in": "r²SCAN+U (U = 2.4 eV on Ni and 2.5 eV on Fe)", "starting_structure": "a calculated one from the Alexandria database"}, "ground_state": {"method": "r²SCAN+U", "program": "our DFT code", "energy_above_hull_meV_per_atom": 69, "magnetic_order": "antiferromagnetic"}, "run_times": {"this_property": ["Our DFT code, r²SCAN+U single point with Bader charges (20 atoms, 200 k-points, spin-polarised): 76 s on 16 vCPUs (AMD EPYC)."]}}